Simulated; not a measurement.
{"material": "amorphous Ta₈₆Nb₁₄ oxide", "nominal_atomic_percent": {"Nb": 4.0, "O": 71.43, "Ta": 24.57}, "how_its_cells_were_made": "The learned potential PET-MAD-S 1.6 cooled 6 melts of about 98 atoms (starting temperature 4000 to 4400 K) at 87 to 98 K/ps, with its pressure corrected to DFT's, to 45% of their starting temperature, and then to 300 K in a few ps. VASP, in r²SCAN+rVV10 without spin, then relaxed each glass's atoms and volume at 0 K. Springs kept the hot anions from pairing. So fast a quench leaves more disorder than a real glass has, and the composition may really crystallise or unmix.", "cells": 6, "density": {"method": "The volume that VASP's r²SCAN+rVV10 gave after the learned potential's quench.", "known_error": "It was 4% from the measured density (root mean square) in 45 oxide glasses and dense films.", "g_per_cm3": 7.03}, "thermal_conductivity": {"method": "Calculated by the harmonic theory of Allen and Feldman, in r²SCAN+rVV10 without spin, by our plane-wave PAW DFT code. That relaxed each cell's atoms again at its volume, to 0.003 eV/Å, and found its force constants by perturbation theory, at 500 eV and Γ. They were interpolated to 4×4×4 wavevectors, with the long-ranged forces of the Born charges. A mode's diffusivity sums its couplings to the others by the heat flux, and we gave that sum's delta function a Gaussian's standard deviation of 1.1 to 1.2 meV, which is four spacings of the lower half of the modes. The modes have Bose–Einstein statistics, and the structure is frozen at every temperature. Anharmonicity, the long free paths of sound waves, any electrons' heat and a film's interfaces are left out.", "known_error": "It usually reads low, and it failed its check on films. For about 55 bulk oxide glasses at room temperature, it gave a median 0.8 of the measured value, and 0.65 to 1.1 for eight in ten. About a quarter of those were measured as diffusivities, which we multiplied by our own heat capacities. For 19 oxide and nitride films the median was 0.8 too, but that range was 0.5 to 1.6, and it predicted the changes between one laboratory's films no better than assuming none. In–Zn and In–Ga–Zn oxides read 0.45 to 0.75, and no oxide of Hf or Zr could be checked. Other temperatures are nearly unchecked, and the cold values can be much lower still, as Si₃N₄'s was at 100 K.", "numerical_tests": "In tests on three to fourteen oxide cells each, other k-points, a higher cutoff or HSE06 moved the value at 300 K by under 2%. Twice the atoms moved Al₂O₃'s by 2%, and SiO₂'s by −1 ± 8%. VASP's force constants, with our own sum, agreed within 3% in two cells.", "cautions": ["Some of these results are doubtful; see the notes after them."], "at_300_k_w_per_m_k": 0.687, "its_standard_error_over_the_cells": 0.02, "by_cell_at_300_k_w_per_m_k": {"1": 0.727, "2": 0.735, "3": 0.685, "4": 0.698, "5": 0.69, "6": 0.59}, "thermal_diffusivity_at_300_k_mm2_per_s": 0.316, "by_temperature_w_per_m_k": {"100 K": 0.365, "150 K": 0.489, "200 K": 0.577, "250 K": 0.64, "300 K": 0.687, "400 K": 0.749, "500 K": 0.786, "600 K": 0.809}, "notes_on_the_results": {"cautions": ["In cells 1 and 3, some interpolated modes away from Γ are imaginary, and are left out."]}}, "minimum_thermal_conductivity": {"method": "Cahill and Pohl's formula, for comparison, with the speeds of sound from Voigt's averages of VASP's r²SCAN+rVV10 elastic constants. For those a learned potential proposed how the ions follow a strain.", "known_error": "For about 75 oxides and nitrides, the value at 300 K was a median 1.0 times the measured one, and 0.7 to 1.6 for eight in ten. Such cells' Young's moduli average about a fifth under the measured ones, so the speeds are probably a tenth low.", "longitudinal_and_transverse_speeds_km_per_s": [4.04, 2.19], "at_300_k_w_per_m_k": 0.75, "at_high_temperature_w_per_m_k": 0.81}, "thermodynamics": {"method": "Our harmonic sums over the same r²SCAN+rVV10 modes of our DFT code, at constant volume.", "known_error": "They weren't checked against measurements. They leave out anharmonicity, expansion, the glass transition and the configurational entropy.", "heat_capacity_j_per_g_k": {"100 K": 0.134, "150 K": 0.197, "200 K": 0.245, "250 K": 0.282, "300 K": 0.309, "400 K": 0.346, "500 K": 0.368, "600 K": 0.381}, "vibrational_entropy_at_300_k_j_per_k_and_mole_of_atoms": 20.3, "zero_point_energy_mev_per_atom": 71.5}, "vibrations": {"method": "Our sums over the same harmonic r²SCAN+rVV10 modes and Allen–Feldman diffusivities of our DFT code, with the cells pooled. A participation ratio is 1 where all atoms share a mode's energy equally.", "known_error": "They weren't checked against measurements. In four cells of various glasses, VASP's wavenumbers agreed within about 5 cm⁻¹ (root mean square). So small a cell describes the lowest band poorly, and overstates a localised mode's participation ratio.", "columns": ["per cent of the modes", "their mean diffusivity in mm²/s", "per cent of the conductivity at 300 K", "their mean participation ratio at Γ", "per cent of the infrared intensity at Γ, by the Born charges of every cell"], "by_wavenumber_per_cm": {"0 to 100": [10.9, 0.526, 24.4, 0.26, 0.9], "100 to 200": [17.7, 0.343, 24.9, 0.36, 5.2], "200 to 300": [16.4, 0.308, 19.3, 0.4, 13.3], "300 to 400": [14.0, 0.281, 13.5, 0.37, 12.9], "400 to 500": [12.3, 0.197, 7.2, 0.27, 10.1], "500 to 600": [7.1, 0.16, 2.8, 0.16, 15.9], "600 to 700": [9.0, 0.227, 4.1, 0.21, 27.9], "700 to 800": [3.5, 0.183, 1.1, 0.16, 9.0], "800 to 900": [3.8, 0.372, 1.7, 0.24, 2.6], "900 to 1000": [4.8, 0.229, 1.1, 0.18, 2.2], "1000 to 1100": [0.6, 0.053, 0.0, 0.08, 0.1]}}, "dielectric_response": {"method": "Perturbation theory in r²SCAN+rVV10 by our DFT code, on a shifted 2×2×2 mesh, with the ions' part from the harmonic modes at Γ. One soft mode can dominate that part in a cell, so these are medians over every cell.", "known_error": "These weren't themselves checked against measurements. In 356 oxide cells both constants were a median 2% above those of a method in VASP, whose static constant erred by about 25% against measured oxides. That one was 1.6 to 1.8 times too high for five of nine films with much La or Zr, and only 0.4 to 0.6 of the four highest measured constants, those of Nb₂O₅, SrTa₂O₆, LaLuO₃ and a bismuth borate.", "electronic_dielectric_constant": 4.46, "static_dielectric_constant": 23.1, "mean_born_charges_e": {"Nb": 6.0, "O": -2.56, "Ta": 6.46}}, "run_times": ["r²SCAN+rVV10 relaxation, perturbation theory with a field and Allen–Feldman sums in our DFT code, 6 runs (98 atoms): 508 to 668 s each on 16 vCPUs (AMD EPYC)."]}